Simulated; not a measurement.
{"formula": "Li5Mn2Fe3O10", "space_group": "P-1", "property": "orbital make-up of the electronic states", "method": {"name": "r²SCAN+U (U = 1.7 eV on Mn and 2.5 eV on Fe), with Löwdin's projections of the states", "program": "our DFT code", "known_error": "In our tests on eleven compounds of Cr to Ni, VASP's U, which acts on other orbitals than our DFT code's, gave the d states 1 to 9 points more of the valence edge, in one made the lowest empty state another band's, and moved the d states' centre up by up to 0.4 eV and the anion's p down by up to 0.6 in the five where those were compared, while another choice of orbitals often changes a share by 10 to 60% of itself."}, "notes": ["Our DFT code projects the states on free atoms' orbitals, made orthogonal by Löwdin's method, and our own script averages over energy, so counts and shares are approximate.", "A shell's centre is the mean energy of the middle 80% of its filled states, over all its element's atoms, and its marks are the means around their 10% and 90% points. Its count includes its share of the bonds, so a formally empty shell has one too.", "What a shell has below the lowest energy that is counted, as in the 2s bands of N, O and F, is left out, so its count can be short.", "Energies are from the valence-band top, and states are counted down to −12 eV. A shell may have gaps between its marks, so its centre is a mean and needn't be a level. Weight in a distant band can pull a mark far out, and the centre too.", "The U lowers the filled states of the shell that it acts on and raises the empty ones, so these figures depend on its size.", "The shares of the highest filled and the lowest empty state are means over any states that are degenerate with them. Those within 0.3 eV can differ, since a flatter band nearby can outweigh that state.", "The rest of the states lies in shells that aren't named, such as most elements' outer s, or in no orbital, as between the atoms. Most metals' empty p shells aren't projected on, so their neighbours' counts and shares take in part of that weight.", "The remaining notes are on the crystal's structure and ground state.", "In our tests on oxides, the gap in r²SCAN with a U missed measured ones by 0.5 eV on average, and was about as often too wide as too narrow.", "r²SCAN+U can choose the wrong magnetic order, or give one to a crystal that really has none."], "caution": "The crystal's structure or ground state is in some doubt; see the notes after the results.", "values": {"filled_shells": {"Mn 3d": {"electrons_per_atom": 5.0, "centre_eV": -3.64, "lower_mark_eV": -5.7, "upper_mark_eV": -0.9}, "Fe 3d": {"electrons_per_atom": 5.7, "centre_eV": -6.47, "lower_mark_eV": -7.8, "upper_mark_eV": -2.5}, "O 2p": {"electrons_per_atom": 5.2, "centre_eV": -3.44, "lower_mark_eV": -6.0, "upper_mark_eV": -1.4}}, "shares_within_0.3_eV_of_the_valence_band_top_percent": {"O 2p": 54, "Mn 3d": 39, "Fe 3d": 3, "the rest": 4}, "shares_within_0.3_eV_of_the_conduction_band_bottom_percent": {"Fe 3d": 74, "O 2p": 13, "Mn 3d": 10, "the rest": 3}, "shares_of_the_highest_filled_state_percent": {"O 2p": 57, "Mn 3d": 37, "Fe 3d": 3, "the rest": 3}, "shares_of_the_lowest_empty_state_percent": {"Fe 3d": 89, "O 2p": 6, "Mn 3d": 3, "the rest": 2}}, "structure": {"cell": {"a": 5.042, "b": 5.233, "c": 7.746, "alpha": 105.82, "beta": 102.81, "gamma": 102.14}, "sites": [["Li", "1a", 0, 0, 0], ["Li", "2i", 0.1233, 0.2239, 0.7381], ["Li", "2i", 0.291, 0.5748, 0.0821], ["Mn", "2i", 0.4059, 0.8044, 0.8139], ["Fe", "1f", 0.5, 0, 0.5], ["Fe", "2i", 0.1908, 0.3899, 0.3879], ["O", "2i", 0.0603, 0.5971, 0.8371], ["O", "2i", 0.1707, 0.7806, 0.5624], ["O", "2i", 0.262, 0.0311, 0.2633], ["O", "2i", 0.3654, 0.1997, 0.9642], ["O", "2i", 0.4543, 0.3739, 0.6324]], "relaxed_in": "r²SCAN+U (U = 1.7 eV on Mn and 2.5 eV on Fe)", "starting_structure": "a calculated one from the Materials Project"}, "ground_state": {"method": "r²SCAN+U", "program": "our DFT code", "energy_above_hull_meV_per_atom": 40, "magnetic_order": "antiferromagnetic"}, "notes_on_the_results": {"notes": ["The remaining notes are on the crystal's structure and ground state.", "The electrons with a U may settle in several states, and this is the lowest that a search found in this cell."]}, "run_times": {"this_property": ["Our DFT code, r²SCAN+U single point with density of states (40 atoms, 4×4×4 k-mesh, 576-point k-mesh for the density of states, spin-polarised): 2.9 min on 16 vCPUs (AMD EPYC)."]}}